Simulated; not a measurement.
{"formula": "Co2MnO6", "space_group": "P-1", "property": "one free layer's structure and bands, and the energy to peel it off the crystal", "method": {"name": "r²SCAN+U+rVV10 (U = 2.3 eV on Co and 1.7 eV on Mn), with HSE06 for the gap that is marked so", "program": "dft", "known_error": "Layers with moments or a Hubbard U are all but untested against measurement, and in our tests of r²SCAN+rVV10 on others its exfoliation energies lay within the wide scatter of measurements for three crystals and 35% under the one measurement for a fourth, the gaps of 11 monolayers were on average a fifth narrower than tunnelling spectra give on a substrate (which itself narrows them), and the ionisation energies of three dichalcogenides were within 0.15 eV of the usual values on a substrate, so that with the narrow gaps their affinities came out 0.4 to 0.6 eV too large, while wide-gap BN's ionisation energy was 1.5 eV too small. Those tests were all without HSE06."}, "notes": ["The gap is called direct or indirect in the zone of the layer's magnetic cell.", "Here k is in the reciprocal vectors of the layer's cell.", "The layer's gap and levels depend on the Hubbard U, and on the program: in our tests on three such layers, two programs' gaps differed by 0.03 to 0.5 eV.", "The layer's values leave out spin–orbit coupling.", "The free layer keeps the order of spins that it has within the crystal, and no other was tried.", "The shortest contact between the crystal's layers is O–O.", "The layer was relaxed with about 14 Å of vacuum between its images, keeping its symmetry, and wasn't tested for distortions or unstable vibrations. Its cell is converged to about 0.3% by its stress, with any steps made between relaxations in fixed cells.", "The space group and the ground state are the bulk crystal's, as are the sizes of the errors in the later notes, though their warnings about the method hold for the layer too.", "The remaining notes are on the crystal's structure and ground state.", "The crystal's structure is within 0.1 Å of space group C2/m.", "In our tests on oxides, the gap in r²SCAN with a U missed measured ones by 0.5 eV on average, and was about as often too wide as too narrow.", "r²SCAN+U+rVV10 can choose the wrong magnetic order, or give one to a crystal that really has none.", "With a U, an order of the d orbitals can distort a crystal far more than it really does."], "caution": "Some of these results are doubtful; see the notes after them.", "values": {"exfoliation_energy_meV_per_Å2": 22.2, "exfoliation_energy_meV_per_atom": 51, "layer_band_gap_eV": 1.8, "layer_gap_is_direct": false, "layer_least_direct_gap_eV": 1.94, "layer_valence_top_at": "a point near k = (0.41, −0.35)", "layer_conduction_bottom_at": "k = (0, 0.5)", "layer_band_gap_hse06_eV": 2.75, "layer_ionisation_energy_eV": 8.82, "layer_electron_affinity_eV": 7.02, "layer_magnetic_order": "antiferromagnetic", "layer_thickness_between_outermost_nuclei_Å": 1.91, "layer_strain_when_freed_percent": -0.2, "layer_spacing_in_the_crystal_Å": 4.39, "shortest_contact_between_layers_Å": 2.97}, "structure": {"free_layer": {"layer_group_in_its_standard_setting": "p-1", "cell": {"a": 5.653, "b": 7.442, "gamma": 101.47}, "columns": ["element", "x", "y", "height_Å", "moment_within_its_sphere_μB"], "atoms": [["Co", 0.3345, 0.335, -0.003, -1.03], ["Co", 0.8345, 0.335, -0.003, 1.03], ["Co", 0.1655, 0.665, 0.003, 1.03], ["Co", 0.6655, 0.665, 0.003, -1.03], ["Mn", 0.0, 0.0, 0.0, -2.61], ["Mn", 0.5, 0.0, 0.0, 2.61], ["O", 0.2799, 0.1136, -0.954, 0.0], ["O", 0.7799, 0.1136, -0.954, 0.0], ["O", 0.4419, 0.7743, -0.938, 0.01], ["O", 0.9419, 0.7743, -0.938, -0.01], ["O", 0.1117, 0.4449, -0.931, 0.02], ["O", 0.6117, 0.4449, -0.931, -0.02], ["O", 0.3883, 0.5551, 0.931, -0.02], ["O", 0.8883, 0.5551, 0.931, 0.02], ["O", 0.0581, 0.2257, 0.938, -0.01], ["O", 0.5581, 0.2257, 0.938, 0.01], ["O", 0.2201, 0.8864, 0.954, 0.0], ["O", 0.7201, 0.8864, 0.954, 0.0]], "relaxed_in": "r²SCAN+U+rVV10 (U = 2.3 eV on Co and 1.7 eV on Mn)"}, "bulk_crystal": {"cell": {"a": 2.832, "b": 5.481, "c": 6.119, "alpha": 79.43, "beta": 76.64, "gamma": 89.3}, "sites": [["Co", "2i", 0.3342, 0.6643, 0.3344], ["Mn", "1a", 0, 0, 0], ["O", "2i", 0.1601, 0.109, 0.6788], ["O", "2i", 0.1714, 0.5619, 0.6499], ["O", "2i", 0.4977, 0.7674, 0.0162]], "relaxed_in": "r²SCAN+U+rVV10 (U = 2.3 eV on Co and 1.7 eV on Mn)", "starting_structure": "a calculated one from the Alexandria database"}}, "ground_state": {"method": "r²SCAN+U+rVV10", "program": "dft", "energy_above_hull_meV_per_atom": 164, "magnetic_order": "antiferromagnetic"}, "notes_on_the_results": {"notes": ["Where the edges lie is less sure than the gap, since other valleys may come close.", "In HSE06, by the DFT code, at the same positions and without spin–orbit coupling, the layer's gap is 2.75 eV. The crystal's gap in HSE06 is 2.38 eV.", "The cell given is the layer's magnetic one, with 2 times the area of its chemical cell.", "Another pattern of opposed spins may be lower in the crystal.", "Its electrons with a Hubbard U keep the orbitals that they fill in the crystal.", "The remaining notes are on the crystal's structure and ground state.", "The crystal's relaxation began in space group C2/m with 9 atoms in the primitive cell, and didn't keep that symmetry."]}, "run_times": {"this_property": ["r²SCAN+U+rVV10 single point, 9 runs (18 atoms, spin-polarised): from 10 s (84 k-points) to 24 s (12 k-points, cell with vacuum) on 16 vCPUs (AMD EPYC), summing to 2.0 min.", "r²SCAN+U+rVV10 relaxation in a fixed cell, 5 runs (18 atoms, 12 k-points, spin-polarised, cell with vacuum, 4 steps): 23 to 31 s each on 16 vCPUs (AMD EPYC), summing to 2.1 min.", "r²SCAN+U+rVV10 single point with band energies, 3 runs (18 atoms, 12 k-points, spin-polarised, cell with vacuum): from 31 s (bands at 15 k-points) to 92 s (bands at 72 k-points) on 16 vCPUs (AMD EPYC), summing to 3.1 min.", "HSE06 single point with band energies (18 atoms, 12 k-points, bands at 5 k-points, spin-polarised, cell with vacuum): 52 s on 32 vCPUs (AMD EPYC).", "HSE06 single point with band energies (18 atoms, 48 k-points, bands at 4 k-points, spin-polarised): 44 s on 16 vCPUs (AMD EPYC).", "Together these used 2.6 vCPU-hours."]}}